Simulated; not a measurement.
{"formula": "Ag2TiTeO6", "space_group": "R3", "property": "band gap", "method": {"name": "HSE06, without phonons or spin–orbit coupling, but for the values that name the coupling", "program": "dft", "known_error": "In our tests on 25 oxides of early transition metals to which it gave 2 to 4 eV, HSE06 missed the measured gap, mostly an edge of absorption, by 0.4 eV on average, and was usually too wide."}, "notes": ["HSE06's band edges were sought on its k-mesh, at points where the ground state's bands lie at or near their edges, and where its own levels pointed to a narrower gap. So a place that symmetry doesn't fix is usually taken from those bands, and is only rough.", "The change that spin–orbit coupling makes to the gap is from HSE06 made self-consistent with it.", "Coordinates of k are in the reciprocal axes of the conventional cell."], "structure": {"cell": {"a": 5.242, "c": 16.591}, "sites": [["Ag", "3a", 0, 0, 0], ["Ag", "3a", 0, 0, 0.2821], ["Ti", "3a", 0, 0, 0.4805], ["Te", "3a", 0, 0, 0.7997], ["O", "9b", 0.0032, 0.3928, 0.0721], ["O", "9b", 0.0587, 0.7119, 0.5368]], "relaxed_in": "r²SCAN", "starting_structure": "a calculated one, made by putting other elements into a structure from the Materials Project or the Crystallography Open Database and relaxing it with the learned potential PET-OMat"}, "values": {"band_gap_eV": 2.45, "gap_type": "indirect, but nearly direct", "valence_top_at": "near k = (0.28, −0.05, 0.61)", "conduction_bottom_at": "Γ", "least_direct_gap_eV": 2.48, "least_direct_gap_at": "Γ", "band_gap_with_spin_orbit_eV": 2.41, "least_direct_gap_with_spin_orbit_eV": 2.44}, "ground_state": {"method": "r²SCAN", "program": "dft", "energy_above_hull_meV_per_atom": 0, "band_gap_eV": 1.31, "band_gap_with_spin_orbit_eV": 1.27, "magnetic_order": "none"}, "run_times": {"this_property": ["HSE06 single point with band energies, 2 runs (10 atoms, bands at 1 k-point): 27 s (100 k-points) and 40 s (25 k-points) on 16 vCPUs.", "HSE06+SOC single point with band energies (10 atoms, 25 k-points, bands at 1 k-point): 77 s on 16 vCPUs (AMD EPYC).", "Together these used 38 vCPU-minutes."]}}